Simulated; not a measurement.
{"formula": "VRh", "space_group": "P4/mmm", "property": "Bader charges", "method": {"name": "r²SCAN, with Bader's analysis of the density", "program": "our DFT code", "known_error": "In our tests on over 100 crystals, our DFT code's and VASP's mean charges of an element differed by 0.01 e in the median, and by about 0.3 e at most, in perchlorates, where our DFT code's match a calculation with all the electrons."}, "notes": ["A Bader charge is not an oxidation state: in a salt it's usually smaller, and in an alloy it also counts how the atoms share the space.", "Our own script averages the atoms' charges, and gives any maximum of the density on a bond between two like atoms of a non-metal or metalloid to those atoms.", "Electrons between the atoms, as in an electride, count as an atom's unless the density has a maximum there.", "The remaining notes are on the crystal's structure and ground state.", "A real form can lie above another if it is made at high pressure or temperature. DFT can also misrank two forms, as r²SCAN puts rutile above anatase, and hcp Co above bcc."], "structure": {"cell": {"a": 2.718, "c": 3.628}, "sites": [["V", "1a", 0, 0, 0], ["Rh", "1d", 0.5, 0.5, 0.5]], "relaxed_in": "r²SCAN", "starting_structure": "a measured one from the Crystallography Open Database"}, "values": {"mean_charges_e": {"V": 1.03, "Rh": -1.03}, "mean_basin_volumes_Å3": {"V": 9.9, "Rh": 16.9}}, "ground_state": {"method": "r²SCAN", "program": "our DFT code", "energy_above_hull_meV_per_atom": 43, "magnetic_order": "none"}, "notes_on_the_results": {"notes": ["The remaining notes are on the crystal's structure and ground state.", "The crystal lies 43 meV per atom above another structure of this formula, one from the Materials Project in space group Cmmm."]}, "run_times": {"this_property": ["Our DFT code, r²SCAN single point with Bader charges (2 atoms, 7,514 k-points): 8 s on 4 vCPUs (AMD EPYC)."]}}